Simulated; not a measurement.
{"pair": "Cl–Te", "atomic_numbers": [17, 52], "series": ["Short-range repulsion between Cl and another atom", "Short-range repulsion between Te and another atom"], "about": "The energy of two neutral atoms as they're pushed together, over that of the separate atoms in the same method. It sets how an ion scatters and slows in plasma etching, sputtering and implantation. Each value is that of the lowest electronic state found with the nuclei at rest. A real collision can be too fast to stay in that state, and can eject electrons, and in a solid the neighbours change the last few eV.", "method": "All-electron calculations in PySCF, spin-unrestricted, with scalar relativity (spin-free X2C), Gaussian nuclei, density fitting and no spin–orbit coupling. The basis is Dyall's uncontracted all-electron triple-zeta one, to which we added even-tempered diffuse functions, and d and f functions in its gaps. It has no counterpoise correction. Of the functionals, r²SCAN is the main one, and only ωB97M-V has a term for dispersion.", "search": "At each distance r²SCAN searched the spins and the numbers of filled σ, π, δ and φ orbitals, in the like double-zeta basis, with real orbitals and the symmetry C2v. It moved one electron at a time, tried the neighbouring distances' configurations and orbitals, and tried opposite spins on the two atoms. The other methods ranked up to twelve of its configurations within 2 eV of its lowest, in that basis. Its own lowest few and each of theirs were then run in the triple-zeta basis, where each method gives its lowest. They all start from r²SCAN's orbitals, so they can miss a state that it puts higher or lacks, as where Hartree–Fock would part the two spins further, or slide into another of the same symmetry. No solution's stability was tested, so one may be a saddle point, and too high. For each free atom, up to eight within 2 eV were run in every method. A d-block atom was also run from every high-spin filling of its s and d orbitals, and of their hybrids. Under about 100 eV, Hartree–Fock then made a like search of its own for the pair, and gives the lower of its two results. MP2 and CCSD(T) weren't run on that search's states.", "correlated_methods": "CCSD(T) is unrestricted MP2 in the triple-zeta basis, plus the difference between CCSD(T) and MP2 in the double-zeta one, without its highest empty orbitals. For the pair it's the lowest over the configurations that are lowest in r²SCAN, ωB97M-V or MP2. A run with an amplitude over 0.6 has broken down, and isn't counted, for the pair or for an atom. CCSD(T) also needs the same Hartree–Fock determinant in both bases. So under 100 eV it isn't given where a jump in the difference between their MP2 correlation energies suggests otherwise, as at about 0.2% of points. MP2 and CCSD(T) correlate the outer 23 of the 69 electrons, and are given only at distances where a gap still lies between those and the rest. In MP2 tests of four heavy pairs that freeze shallow shells, that raised the repulsion by up to 4% at 20 to 110 eV, and by up to 16% at a few eV.", "formulas": "ZBL, Kr–C and Molière aren't calculations of this pair. They're the general screened Coulomb formulas that simulators of sputtering and implantation use, with the last two on Firsov's screening length, as in SDTrimSP's manual (Mutzke et al., report IPP 2019-02).", "numerical_checks": "A sample of 89 pairs was searched again, about twice as widely. Atoms with open d shells are the hardest to search, and there is one such atom in 39 of those pairs, and two in 14. Of the sample's 1845 distances, the second search was over 0.05 eV lower at 5 (at worst by 0.08 eV, for Mg–La at 2.2 Å, or 4% of its energy of 2.11 eV), and the first at 4 (at worst by 0.12 eV, for Br–Zr at 2 Å, or 7.1% of its energy of -1.67 eV). At 24 test geometries of 12 pairs, a much finer grid, exact integrals on the same density, and dropping fewer nearly dependent functions each moved r²SCAN's repulsion by at most 0.004 eV, and at most 0.7%.", "lab_check": "This sort of pair hasn't been checked against measurements, which we have only for pairs of noble gases. Pairs of noble gases missed our check against 26 curves of 14 pairs, which were fitted to the scattering of fast beams between 1954 and 1974, and mostly come from one review (Leonas, Sov. Phys. Usp. 15, 266 (1973)). At the middles of those curves, from 0.4 to 78 eV, r²SCAN's closest approach is off by a mean 5.4% (the mark was 5%, the signed mean is +3.7% and the worst 13%), CCSD(T)'s by 5.4% and the ZBL formula's by 9.7%. In its changes between pairs, of a mean 0.61 Å, r²SCAN is off by 21% (the mark was a third), with the right sign in 219 of the 222 over 0.1 Å.", "free_atoms_in_r²SCAN": {"Cl": {"spin": 1, "highest_filled_level_eV": -8.44}, "Te": {"spin": 2, "highest_filled_level_eV": -5.5}}, "energies_eV": [{"distance_Å": 0.25, "r²SCAN": 9223.5, "LDA": 9200.5, "PBE0": 9219.5, "ωB97M-V": 9224.7, "Hartree–Fock": 9239.5, "ZBL": 9279.9, "Kr–C": 9040.8, "Molière": 9052.4}, {"distance_Å": 0.3, "r²SCAN": 6154.3, "LDA": 6134.2, "PBE0": 6151.1, "ωB97M-V": 6155.8, "Hartree–Fock": 6169.9, "ZBL": 6020.3, "Kr–C": 5897.8, "Molière": 6116.9}, {"distance_Å": 0.35, "r²SCAN": 4168.8, "LDA": 4152.0, "PBE0": 4166.2, "ωB97M-V": 4169.9, "Hartree–Fock": 4182.6, "ZBL": 4076.5, "Kr–C": 4006.8, "Molière": 4325.6}, {"distance_Å": 0.4, "r²SCAN": 2927.3, "LDA": 2912.8, "PBE0": 2925.5, "ωB97M-V": 2928.7, "Hartree–Fock": 2940.9, "MP2": 2934.1, "CCSD(T)": 2935.3, "ZBL": 2854.2, "Kr–C": 2807.7, "Molière": 3158.2}, {"distance_Å": 0.45, "r²SCAN": 2128.4, "LDA": 2115.3, "PBE0": 2127.1, "ωB97M-V": 2129.9, "Hartree–Fock": 2141.3, "MP2": 2135.3, "CCSD(T)": 2136.3, "ZBL": 2052.9, "Kr–C": 2017.1, "Molière": 2359.6}, {"distance_Å": 0.5, "r²SCAN": 1595.1, "LDA": 1584.0, "PBE0": 1594.1, "ωB97M-V": 1596.8, "Hartree–Fock": 1607.2, "MP2": 1601.9, "CCSD(T)": 1602.7, "ZBL": 1509.4, "Kr–C": 1479.2, "Molière": 1793.2}, {"distance_Å": 0.6, "r²SCAN": 947.0, "LDA": 938.0, "PBE0": 946.0, "ωB97M-V": 947.9, "Hartree–Fock": 956.7, "MP2": 951.8, "CCSD(T)": 952.5, "ZBL": 859.3, "Kr–C": 836.2, "Molière": 1073.6}, {"distance_Å": 0.7, "r²SCAN": 566.3, "LDA": 559.7, "PBE0": 565.5, "ωB97M-V": 567.2, "Hartree–Fock": 572.7, "MP2": 568.7, "CCSD(T)": 569.4, "ZBL": 515.5, "Kr–C": 497.9, "Molière": 664.2}, {"distance_Å": 0.8, "r²SCAN": 352.4, "LDA": 347.5, "PBE0": 352.0, "ωB97M-V": 353.3, "Hartree–Fock": 357.5, "MP2": 353.6, "CCSD(T)": 354.3, "ZBL": 321.4, "Kr–C": 308.2, "Molière": 420.3}, {"distance_Å": 0.9, "r²SCAN": 230.4, "LDA": 226.2, "PBE0": 229.9, "ωB97M-V": 230.8, "Hartree–Fock": 234.7, "MP2": 230.5, "CCSD(T)": 231.2, "ZBL": 206.5, "Kr–C": 196.5, "Molière": 270.3}, {"distance_Å": 1.0, "r²SCAN": 154.8, "LDA": 151.3, "PBE0": 154.5, "ωB97M-V": 155.2, "Hartree–Fock": 158.9, "MP2": 154.8, "CCSD(T)": 155.5, "ZBL": 136.0, "Kr–C": 128.1, "Molière": 176.1}, {"distance_Å": 1.1, "r²SCAN": 105.3, "LDA": 102.2, "PBE0": 105.0, "ωB97M-V": 105.6, "Hartree–Fock": 109.1, "MP2": 105.3, "CCSD(T)": 106.0, "ZBL": 91.45, "Kr–C": 84.95, "Molière": 115.9}, {"distance_Å": 1.2, "r²SCAN": 71.11, "LDA": 68.43, "PBE0": 70.83, "ωB97M-V": 71.38, "Hartree–Fock": 74.53, "MP2": 71.03, "CCSD(T)": 71.68, "ZBL": 62.64, "Kr–C": 57.09, "Molière": 76.89}, {"distance_Å": 1.3, "r²SCAN": 46.98, "LDA": 44.66, "PBE0": 46.74, "ωB97M-V": 47.2, "Hartree–Fock": 50.03, "MP2": 46.88, "CCSD(T)": 47.47, "ZBL": 43.63, "Kr–C": 38.77, "Molière": 51.38}, {"distance_Å": 1.4, "r²SCAN": 30.09, "LDA": 28.1, "PBE0": 29.9, "ωB97M-V": 30.27, "Hartree–Fock": 32.77, "MP2": 30.0, "CCSD(T)": 30.51, "ZBL": 30.85, "Kr–C": 26.55, "Molière": 34.53}, {"distance_Å": 1.5, "r²SCAN": 18.48, "LDA": 16.76, "PBE0": 18.32, "ωB97M-V": 18.62, "Hartree–Fock": 20.84, "MP2": 18.4, "CCSD(T)": 18.84, "ZBL": 22.12, "Kr–C": 18.3, "Molière": 23.33}, {"distance_Å": 1.6, "r²SCAN": 10.62, "LDA": 9.126, "PBE0": 10.5, "ωB97M-V": 10.74, "Hartree–Fock": 12.75, "MP2": 10.58, "CCSD(T)": 10.96, "ZBL": 16.07, "Kr–C": 12.69, "Molière": 15.84}, {"distance_Å": 1.8, "r²SCAN": 1.976, "LDA": 0.781, "PBE0": 1.913, "ωB97M-V": 2.049, "Hartree–Fock": 3.791, "MP2": 1.998, "CCSD(T)": 2.278, "ZBL": 8.776, "Kr–C": 6.181, "Molière": 7.376}, {"distance_Å": 2.0, "r²SCAN": -1.545, "LDA": -2.57, "PBE0": -1.571, "ωB97M-V": -1.494, "Hartree–Fock": 0.114, "MP2": -1.462, "CCSD(T)": -1.262, "ZBL": 4.985, "Kr–C": 3.053, "Molière": 3.479}, {"distance_Å": 2.2, "r²SCAN": -2.705, "LDA": -3.63, "PBE0": -2.697, "ωB97M-V": -2.651, "Hartree–Fock": -1.108, "MP2": -2.568, "CCSD(T)": -2.433, "ZBL": 2.922, "Kr–C": 1.524, "Molière": 1.657}], "closest_approach": {"about": "The turning point of a head-on collision with that energy in the centre-of-mass frame, by interpolating each method's energies.", "values": [{"energy_eV": 1, "distance_Å": {"r²SCAN": 1.84, "LDA": 1.791, "PBE0": 1.837, "ωB97M-V": 1.842, "Hartree–Fock": 1.929, "MP2": 1.841, "CCSD(T)": 1.853, "ZBL": 2.631, "Kr–C": 2.323, "Molière": 2.338}, "formulas'_errors_in_%_of_r²SCAN's_distance": {"ZBL": 43.0, "Kr–C": 26.3, "Molière": 27.1}, "of_the_methods_but_Hartree–Fock": {"spread_in_%_of_r²SCAN's_distance": 3.3, "against_ZBL": "all stop the atoms closer together"}}, {"energy_eV": 3, "distance_Å": {"r²SCAN": 1.764, "LDA": 1.726, "PBE0": 1.762, "ωB97M-V": 1.767, "Hartree–Fock": 1.83, "MP2": 1.764, "CCSD(T)": 1.774, "ZBL": 2.19, "Kr–C": 2.005, "Molière": 2.04}, "formulas'_errors_in_%_of_r²SCAN's_distance": {"ZBL": 24.1, "Kr–C": 13.7, "Molière": 15.6}, "of_the_methods_but_Hartree–Fock": {"spread_in_%_of_r²SCAN's_distance": 2.7, "against_ZBL": "all stop the atoms closer together"}}, {"energy_eV": 10, "distance_Å": {"r²SCAN": 1.61, "LDA": 1.586, "PBE0": 1.608, "ωB97M-V": 1.612, "Hartree–Fock": 1.645, "MP2": 1.609, "CCSD(T)": 1.615, "ZBL": 1.756, "Kr–C": 1.666, "Molière": 1.72}, "formulas'_errors_in_%_of_r²SCAN's_distance": {"ZBL": 9.1, "Kr–C": 3.5, "Molière": 6.8}, "of_the_methods_but_Hartree–Fock": {"spread_in_%_of_r²SCAN's_distance": 1.8, "against_ZBL": "all stop the atoms closer together"}}, {"energy_eV": 30, "distance_Å": {"r²SCAN": 1.401, "LDA": 1.386, "PBE0": 1.399, "ωB97M-V": 1.402, "Hartree–Fock": 1.42, "MP2": 1.4, "CCSD(T)": 1.404, "ZBL": 1.408, "Kr–C": 1.368, "Molière": 1.436}, "formulas'_errors_in_%_of_r²SCAN's_distance": {"ZBL": 0.5, "Kr–C": -2.4, "Molière": 2.5}, "of_the_methods_but_Hartree–Fock": {"spread_in_%_of_r²SCAN's_distance": 1.2, "against_ZBL": "all stop the atoms closer together"}}, {"energy_eV": 100, "distance_Å": {"r²SCAN": 1.113, "LDA": 1.106, "PBE0": 1.113, "ωB97M-V": 1.114, "Hartree–Fock": 1.123, "MP2": 1.113, "CCSD(T)": 1.115, "ZBL": 1.077, "Kr–C": 1.06, "Molière": 1.136}, "formulas'_errors_in_%_of_r²SCAN's_distance": {"ZBL": -3.3, "Kr–C": -4.8, "Molière": 2.0}, "of_the_methods_but_Hartree–Fock": {"spread_in_%_of_r²SCAN's_distance": 0.8, "against_ZBL": "all stop the atoms farther apart"}}, {"energy_eV": 300, "distance_Å": {"r²SCAN": 0.837, "LDA": 0.833, "PBE0": 0.836, "ωB97M-V": 0.837, "Hartree–Fock": 0.84, "MP2": 0.837, "CCSD(T)": 0.838, "ZBL": 0.815, "Kr–C": 0.806, "Molière": 0.876}, "formulas'_errors_in_%_of_r²SCAN's_distance": {"ZBL": -2.6, "Kr–C": -3.7, "Molière": 4.7}, "of_the_methods_but_Hartree–Fock": {"spread_in_%_of_r²SCAN's_distance": 0.6, "against_ZBL": "all stop the atoms farther apart"}}, {"energy_eV": 1000, "distance_Å": {"r²SCAN": 0.589, "LDA": 0.588, "PBE0": 0.589, "ωB97M-V": 0.59, "Hartree–Fock": 0.591, "MP2": 0.59, "CCSD(T)": 0.59, "ZBL": 0.572, "Kr–C": 0.568, "Molière": 0.614}, "formulas'_errors_in_%_of_r²SCAN's_distance": {"ZBL": -2.9, "Kr–C": -3.7, "Molière": 4.2}, "of_the_methods_but_Hartree–Fock": {"spread_in_%_of_r²SCAN's_distance": 0.5, "against_ZBL": "all stop the atoms farther apart"}}, {"energy_eV": 3000, "distance_Å": {"r²SCAN": 0.3964, "LDA": 0.3956, "PBE0": 0.3963, "ωB97M-V": 0.3964, "Hartree–Fock": 0.397, "ZBL": 0.3928, "Kr–C": 0.3904, "Molière": 0.4086}, "formulas'_errors_in_%_of_r²SCAN's_distance": {"ZBL": -0.9, "Kr–C": -1.5, "Molière": 3.1}, "of_the_methods_but_Hartree–Fock": {"spread_in_%_of_r²SCAN's_distance": 0.2, "against_ZBL": "all stop the atoms farther apart"}}]}, "momentum_transfer_cross_section": {"about": "The classical scattering integral of 1 − cos θ over the impact area, at that energy in the centre-of-mass frame, by our own quadrature. A calculated curve counts only where it's positive, so the pair's attraction is left out. The nuclear stopping is the energy that the moving atom loses to one at rest, integrated over the impact area, and so is that area times half its loss in a head-on collision. It's for the elements' mean masses, and leaves out electronic stopping.", "values": [{"energy_eV": 100, "area_Å²": {"r²SCAN": 4.6, "LDA": 4.53, "PBE0": 4.59, "ωB97M-V": 4.6, "Hartree–Fock": 4.68, "MP2": 4.59, "CCSD(T)": 4.61, "ZBL": 4.29, "Kr–C": 4.14, "Molière": 4.69}, "formulas'_errors_in_%_of_r²SCAN's_area": {"ZBL": -6.6, "Kr–C": -10.0, "Molière": 1.9}, "nuclear_stopping": {"Cl on Te": {"energy_in_the_laboratory_eV": 128, "eV_Å²": {"r²SCAN": 200.0, "ZBL": 187.0}}, "Te on Cl": {"energy_in_the_laboratory_eV": 460, "eV_Å²": {"r²SCAN": 720.0, "ZBL": 672.0}}}}, {"energy_eV": 300, "area_Å²": {"r²SCAN": 2.73, "LDA": 2.7, "PBE0": 2.72, "ωB97M-V": 2.73, "Hartree–Fock": 2.76, "MP2": 2.73, "CCSD(T)": 2.73, "ZBL": 2.53, "Kr–C": 2.47, "Molière": 2.9}, "formulas'_errors_in_%_of_r²SCAN's_area": {"ZBL": -7.2, "Kr–C": -9.3, "Molière": 6.2}, "nuclear_stopping": {"Cl on Te": {"energy_in_the_laboratory_eV": 383, "eV_Å²": {"r²SCAN": 356.0, "ZBL": 330.0}}, "Te on Cl": {"energy_in_the_laboratory_eV": 1380, "eV_Å²": {"r²SCAN": 1280.0, "ZBL": 1190.0}}}}, {"energy_eV": 1000, "area_Å²": {"r²SCAN": 1.38, "LDA": 1.37, "PBE0": 1.38, "ωB97M-V": 1.38, "Hartree–Fock": 1.39, "MP2": 1.39, "CCSD(T)": 1.39, "ZBL": 1.3, "Kr–C": 1.28, "Molière": 1.51}, "formulas'_errors_in_%_of_r²SCAN's_area": {"ZBL": -6.0, "Kr–C": -7.6, "Molière": 9.5}, "nuclear_stopping": {"Cl on Te": {"energy_in_the_laboratory_eV": 1278, "eV_Å²": {"r²SCAN": 602.0, "ZBL": 566.0}}, "Te on Cl": {"energy_in_the_laboratory_eV": 4599, "eV_Å²": {"r²SCAN": 2170.0, "ZBL": 2040.0}}}}, {"energy_eV": 3000, "area_Å²": {"r²SCAN": 0.667, "LDA": 0.664, "PBE0": 0.666, "ωB97M-V": 0.667, "Hartree–Fock": 0.67, "ZBL": 0.643, "Kr–C": 0.635, "Molière": 0.723}, "formulas'_errors_in_%_of_r²SCAN's_area": {"ZBL": -3.6, "Kr–C": -4.8, "Molière": 8.5}, "nuclear_stopping": {"Cl on Te": {"energy_in_the_laboratory_eV": 3833, "eV_Å²": {"r²SCAN": 870.0, "ZBL": 839.0}}, "Te on Cl": {"energy_in_the_laboratory_eV": 13798, "eV_Å²": {"r²SCAN": 3130.0, "ZBL": 3020.0}}}}]}, "electronic_states": {"about": "In r²SCAN. The screening is the energy as a share of the bare nuclei's repulsion. The spin is the excess of electrons with one spin over those with the other, or 2S. Where S² is well over S(S + 1), the determinant mixes several spin states, and its spin needn't be the true ground state's. Other methods' spins are given where their lowest configuration's differs. A dipole is positive if the second atom's end is. The next configuration's energy is over the lowest's, and is given only where one that was run lies within 1 eV. It has to differ in its numbers of σ, π, δ or φ electrons, or of doubly filled orbitals.", "values": [{"distance_Å": 0.25, "screening": 0.181, "electrons": "28 σ, 28 π, 12 δ, 1 φ", "spin": 1, "S²": 0.75, "highest_filled_level_eV": -2.49, "dipole_D": 3.86, "starts_tried": 13}, {"distance_Å": 0.3, "screening": 0.145, "electrons": "27 σ, 30 π, 12 δ", "spin": 3, "S²": 3.75, "highest_filled_level_eV": -3.41, "dipole_D": -0.45, "spin_in_other_methods": {"LDA": 1, "ωB97M-V": 1}, "next_configuration_eV": 0.25, "starts_tried": 19}, {"distance_Å": 0.35, "screening": 0.115, "electrons": "29 σ, 28 π, 12 δ", "spin": 1, "S²": 0.75, "highest_filled_level_eV": -2.38, "dipole_D": 4.04, "next_configuration_eV": 0.66, "starts_tried": 10}, {"distance_Å": 0.4, "screening": 0.092, "electrons": "28 σ, 29 π, 12 δ", "spin": 1, "S²": 0.75, "highest_filled_level_eV": -1.96, "dipole_D": -3.14, "next_configuration_eV": 0.2, "starts_tried": 20}, {"distance_Å": 0.45, "screening": 0.0752, "electrons": "28 σ, 29 π, 12 δ", "spin": 1, "S²": 0.76, "highest_filled_level_eV": -2.09, "dipole_D": -2.88, "spin_in_other_methods": {"Hartree–Fock": 3}, "next_configuration_eV": 0.79, "starts_tried": 21}, {"distance_Å": 0.5, "screening": 0.0627, "electrons": "28 σ, 30 π, 11 δ", "spin": 3, "S²": 3.76, "highest_filled_level_eV": -3.12, "dipole_D": -3.32, "starts_tried": 28}, {"distance_Å": 0.6, "screening": 0.0446, "electrons": "30 σ, 29 π, 10 δ", "spin": 3, "S²": 3.76, "highest_filled_level_eV": -3.05, "dipole_D": -0.68, "starts_tried": 24}, {"distance_Å": 0.7, "screening": 0.0311, "electrons": "30 σ, 30 π, 9 δ", "spin": 3, "S²": 3.76, "highest_filled_level_eV": -3.73, "dipole_D": -0.3, "next_configuration_eV": 0.64, "starts_tried": 21}, {"distance_Å": 0.8, "screening": 0.0221, "electrons": "30 σ, 30 π, 9 δ", "spin": 3, "S²": 3.76, "highest_filled_level_eV": -3.51, "dipole_D": 0.51, "starts_tried": 18}, {"distance_Å": 0.9, "screening": 0.0163, "electrons": "30 σ, 31 π, 8 δ", "spin": 1, "S²": 0.76, "highest_filled_level_eV": -3.37, "dipole_D": -1.05, "next_configuration_eV": 0.1, "starts_tried": 17}, {"distance_Å": 1.0, "screening": 0.0122, "electrons": "30 σ, 31 π, 8 δ", "spin": 1, "S²": 0.76, "highest_filled_level_eV": -3.44, "dipole_D": -1.66, "starts_tried": 14}, {"distance_Å": 1.1, "screening": 0.0091, "electrons": "30 σ, 31 π, 8 δ", "spin": 1, "S²": 0.76, "highest_filled_level_eV": -3.51, "dipole_D": -2.19, "starts_tried": 14}, {"distance_Å": 1.2, "screening": 0.0067, "electrons": "30 σ, 31 π, 8 δ", "spin": 1, "S²": 0.76, "highest_filled_level_eV": -3.56, "dipole_D": -2.48, "starts_tried": 10}, {"distance_Å": 1.3, "screening": 0.0048, "electrons": "30 σ, 31 π, 8 δ", "spin": 1, "S²": 0.76, "highest_filled_level_eV": -3.65, "dipole_D": -2.5, "starts_tried": 8}, {"distance_Å": 1.4, "screening": 0.00331, "electrons": "30 σ, 31 π, 8 δ", "spin": 1, "S²": 0.76, "highest_filled_level_eV": -3.79, "dipole_D": -2.34, "starts_tried": 8}, {"distance_Å": 1.5, "screening": 0.00218, "electrons": "30 σ, 31 π, 8 δ", "spin": 1, "S²": 0.76, "highest_filled_level_eV": -3.96, "dipole_D": -2.05, "starts_tried": 6}, {"distance_Å": 1.6, "screening": 0.00133, "electrons": "30 σ, 31 π, 8 δ", "spin": 1, "S²": 0.76, "highest_filled_level_eV": -4.15, "dipole_D": -1.71, "starts_tried": 5}, {"distance_Å": 1.8, "screening": 0.000279, "electrons": "30 σ, 31 π, 8 δ", "spin": 1, "S²": 0.76, "highest_filled_level_eV": -4.58, "dipole_D": -0.91, "starts_tried": 5}, {"distance_Å": 2.0, "screening": -0.000243, "electrons": "30 σ, 31 π, 8 δ", "spin": 1, "S²": 0.76, "highest_filled_level_eV": -5.0, "dipole_D": -0.06, "starts_tried": 8}, {"distance_Å": 2.2, "screening": -0.000467, "electrons": "30 σ, 31 π, 8 δ", "spin": 1, "S²": 0.76, "highest_filled_level_eV": -5.38, "dipole_D": 0.8, "starts_tried": 9}]}, "convergence_with_the_basis": [{"distance_Å": 0.4, "r²SCAN_eV": {"double_zeta": 2958.7, "triple_zeta": 2927.3, "quadruple_zeta": 2921.6}, "triple_over_quadruple_in_%": 0.2}, {"distance_Å": 0.8, "r²SCAN_eV": {"double_zeta": 357.7, "triple_zeta": 352.4, "quadruple_zeta": 351.7}, "triple_over_quadruple_in_%": 0.2}, {"distance_Å": 1.4, "r²SCAN_eV": {"double_zeta": 30.5, "triple_zeta": 30.09, "quadruple_zeta": 29.99}, "triple_over_quadruple_in_%": 0.4}, {"distance_Å": 1.8, "r²SCAN_eV": {"double_zeta": 2.061, "triple_zeta": 1.976, "quadruple_zeta": 1.928}, "triple_over_quadruple_in_%": 2.5}], "against_VASP": {"about": "How close VASP's PAW files can come. These are other runs than those above: r²SCAN without spin and with Fermi smearing of 0.3 eV, for the pair and its atoms, so that both codes treat spin and occupations alike. The values are free energies. VASP had its PBE-made files, a cubic box of 11 Å and the stated cutoff. Its error is against PySCF with all electrons, and includes those of its frozen cores, its overlapping spheres, its cutoff and its box, and that of PySCF's basis. The box's reached 3.5% in tests with Cs, at 3 eV. VASP's error is given as a percentage only where the all-electron repulsion is over 3 eV. A null is a run that didn't converge or finish, as VASP's may not where its spheres overlap far.", "values": [{"distance_Å": 0.9, "all_electrons_eV": 230.1, "VASP_eV": {"Cl and Te at 400 eV": 223.7, "Cl_h and Te_sv_GW at 900 eV": 200.6}, "error_in_%": {"Cl and Te at 400 eV": -2.8, "Cl_h and Te_sv_GW at 900 eV": -12.8}}, {"distance_Å": 1.0, "all_electrons_eV": 154.7, "VASP_eV": {"Cl and Te at 400 eV": 167.0, "Cl_h and Te_sv_GW at 900 eV": 144.4}, "error_in_%": {"Cl and Te at 400 eV": 8.0, "Cl_h and Te_sv_GW at 900 eV": -6.7}}, {"distance_Å": 1.1, "all_electrons_eV": 105.1, "VASP_eV": {"Cl and Te at 400 eV": 119.5, "Cl_h and Te_sv_GW at 900 eV": 102.8}, "error_in_%": {"Cl and Te at 400 eV": 13.7, "Cl_h and Te_sv_GW at 900 eV": -2.3}}, {"distance_Å": 1.2, "all_electrons_eV": 70.94, "VASP_eV": {"Cl and Te at 400 eV": 80.97, "Cl_h and Te_sv_GW at 900 eV": 70.54}, "error_in_%": {"Cl and Te at 400 eV": 14.1, "Cl_h and Te_sv_GW at 900 eV": -0.6}}, {"distance_Å": 1.3, "all_electrons_eV": 46.81, "VASP_eV": {"Cl and Te at 400 eV": 52.38, "Cl_h and Te_sv_GW at 900 eV": 46.62}, "error_in_%": {"Cl and Te at 400 eV": 11.9, "Cl_h and Te_sv_GW at 900 eV": -0.4}}, {"distance_Å": 1.4, "all_electrons_eV": 29.92, "VASP_eV": {"Cl and Te at 400 eV": 32.62, "Cl_h and Te_sv_GW at 900 eV": 29.71}, "error_in_%": {"Cl and Te at 400 eV": 9.0, "Cl_h and Te_sv_GW at 900 eV": -0.7}}, {"distance_Å": 1.5, "all_electrons_eV": 18.3, "VASP_eV": {"Cl and Te at 400 eV": 19.49, "Cl_h and Te_sv_GW at 900 eV": 18.12}, "error_in_%": {"Cl and Te at 400 eV": 6.5, "Cl_h and Te_sv_GW at 900 eV": -1.0}}, {"distance_Å": 1.6, "all_electrons_eV": 10.44, "VASP_eV": {"Cl and Te at 400 eV": 10.91, "Cl_h and Te_sv_GW at 900 eV": 10.3}, "error_in_%": {"Cl and Te at 400 eV": 4.5, "Cl_h and Te_sv_GW at 900 eV": -1.4}}, {"distance_Å": 1.8, "all_electrons_eV": 1.795, "VASP_eV": {"Cl and Te at 400 eV": 1.81, "Cl_h and Te_sv_GW at 900 eV": 1.704}}, {"distance_Å": 2.0, "all_electrons_eV": -1.72, "VASP_eV": {"Cl and Te at 400 eV": -1.775, "Cl_h and Te_sv_GW at 900 eV": -1.774}}, {"distance_Å": 2.2, "all_electrons_eV": -2.869, "VASP_eV": {"Cl and Te at 400 eV": -2.908, "Cl_h and Te_sv_GW at 900 eV": -2.902}}]}, "run_times": ["a free atom's levels in PySCF, in r²SCAN and then Hartree–Fock, to choose its frozen core, 2 runs (1 atoms): 2 to 5 s each on 16 vCPUs (AMD EPYC).", "all-electron runs of a free atom in PySCF: a search of its configurations in r²SCAN, and then LDA, PBE0, ωB97M-V, Hartree–Fock, MP2 and CCSD(T), 2 runs (1 atoms): 6 to 67 s each on 16 vCPUs (AMD EPYC).", "all-electron runs of the pair at each distance in PySCF: a search of its configurations in r²SCAN, and then LDA, PBE0, ωB97M-V, Hartree–Fock, MP2 and CCSD(T) (2 atoms): 1,650 s on 32 vCPUs (Intel Xeon).", "a search of the pair's configurations, in all-electron Hartree–Fock in PySCF (2 atoms): 342 s on 16 vCPUs (AMD EPYC).", "all-electron r²SCAN single points without spin in PySCF, of the pair and its atoms (2 atoms): 70 s on 16 vCPUs (AMD EPYC)."]}